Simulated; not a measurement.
{"property": "binding of a point defect to a dislocation", "host": "GaP", "host_structure": "zinc-blende", "dislocation": "Lomer edge dislocation", "burgers_vector": "1/2⟨110⟩, 3.86 Å long", "line": "⟨110⟩", "glide_plane": "{001}", "core": "P core", "form": "5/7 ring (rings as seen along the line)", "defect": "Au in place of Ga", "series": ["Substitutes for Ga, and its vacancy, at the Lomer edge dislocation (P core) in GaP, by defect", "Au in place of Ga at the dislocations of GaP, by dislocation"], "definition": "The defect's energy in the perfect crystal less that at its best place found at the core, each over the same cell without it, so that a positive value means attraction. The defect is defined by the atoms added and removed, and may take any shape. The main value has the Fermi level at the middle of each method's own gap, and on each side the charge that HSE06 makes stable there, among those found. The cores' own bands keep their filling.", "cell": "A periodic cell of 560 atoms, 15.4 Å long along the line, has two straight dislocations of opposite sign. Each lies 19 Å from the nearest other, and the cell was strained to cancel its mean stress, except along the line. The two cores are chemically unlike, and can carry opposite charges, which shifts each one's electrostatic potential. One dislocation takes the defect.", "method": "Plane-wave PAW DFT in our DFT code, at 0 K, with no vibrations or spin–orbit coupling. Every run has a cutoff of 330 eV (the middle of its fade, and below the program's default for many elements) and Gaussian smearing of 0.01 eV. r²SCAN relaxed the structures, at its own lattice. The values in HSE06 and a dielectric-dependent r²SCAN hybrid (10.7% exact exchange, which is 1/ε∞ in r²SCAN) are single points on those. Each supercell's energy follows our DFT code's search for lower electronic states, magnetic ones included. The reference is a perfect supercell of 576 atoms with the same length along the line. Forces are under 0.02 eV/Å, at the k-point (¼, ¼, ¼). Charged cells have Kumagai and Oba's correction, with r²SCAN's static permittivity (a mean of 11.4), and the two cells are aligned by the potential at the atoms farthest from the cores. A charge counts only where our own test finds its carriers bound to the defect, and not spread through the cell or along a core. A carrier that only a hybrid's own relaxation would trap is missed.", "search": "At the core the learned potential PET-MAD made 56 relaxations, from unlike sites and from random leaps. At each charge of the main search another learned potential relaxed 36 starts. DFT relaxed 19 structures: the lowest of those and some sites picked for their strain or bonding, and at other charges its own lowest and some with a bond opened. The perfect crystal was searched likewise, with 8 in DFT.", "known_errors": "This kind of calculation missed its small check against measurements. In Si, r²SCAN binds neutral O 44% and neutral B 90% more strongly than measured, and neutral Au 53% more weakly, though measurements average over sites. A weaker check of sites, mostly against images of nitride alloys, passed with 9 of 10: in eight cases in GaN, AlN and diamond (four from one experiment) r²SCAN puts the solute on the observed side of the core, as its size alone would, and in GaN it picks the dislocation that gathers more Al, but not the one that gathers more Mg. Binding energies in other hosts, and the charge levels, are unchecked. In 15 repeats, a cell with 1.8 times the atoms changed r²SCAN's binding by 0.025 eV (3%) on average, and by up to 0.08 eV (20%) for a charged dopant in GaAs. In 5, a longer line changed it by 0.016 eV (1%) on average. In 29 random cases, two searches from different seeds, one twice as wide and neither with exchanges of atoms, gave main values within 0.05 eV in 25. For a vacancy and an interstitial in SiC they differed by 0.6 and 0.7 eV (19 and 66%). In 6 cases the energy at some charge differed by over 0.1 eV, so the other charges and the levels are less sure. On 67 bindings in 14 semiconductors, r²SCAN in VASP differed by 0.024 eV (2%) on average, and at most by 0.18 eV (43%), for Cu in InP. That leaves out five in which VASP ended in another spin state, and those in which it gave no value. In 58 tests of r²SCAN, PBEsol and RPBE on small cells, these settings gave forces within 0.5% of those at 600 eV with the default cores.", "doubts": ["A charged defect's binding here includes the electrostatic potential of a charged line, which depends on the distance to the other core, and in a real crystal on its screening.", "Some of these results are doubtful; see the notes after them."], "charge": {"at_the_core": -2, "in_the_perfect_crystal": -2}, "binding_energy_eV": {"r²SCAN": 1.79, "HSE06": 1.83, "dielectric-dependent r²SCAN hybrid": 1.84}, "agreement": "All find attraction. They span 0.05 eV, or 3% of their mean size.", "by_charge": {"+2": {"r²SCAN at the core": "leaves holes in a band", "r²SCAN in the perfect crystal": "4 P at 2.40–2.41 Å, 0.0 μB, and metastable, as freeing carriers to a band gains 0.15 eV"}, "+1": {"r²SCAN at the core": "not calculated", "r²SCAN in the perfect crystal": "4 P at 2.41–2.42 Å, 3.0 μB"}, "0": {"r²SCAN at the core": "4 P at 2.33–2.34 Å, 0.0 μB, and metastable, as freeing carriers to a band gains 0.46 eV", "r²SCAN in the perfect crystal": "4 P at 2.40–2.41 Å, 0.0 μB"}, "−1": {"r²SCAN at the core": "4 P at 2.33–2.35 Å, 1.0 μB, and metastable, as freeing carriers to a band gains 1.02 eV", "r²SCAN in the perfect crystal": "4 P at 2.40–2.41 Å, 1.0 μB"}, "−2": {"r²SCAN at the core": "4 P at 2.48–2.51 Å, 0.0 μB", "r²SCAN in the perfect crystal": "4 P at 2.40 Å, 0.0 μB", "binding_eV": {"r²SCAN": 1.79, "HSE06": 1.83}}}, "charge_levels": {"about": "Transitions between the charges that count, in eV above the perfect crystal's valence edge, so with no shallow, hydrogen-like ones. HSE06 has only the charges that r²SCAN makes stable, or nearly so, in or near its gap, at the core or in the crystal. The core's are given only within the window in which the clean core stays neutral, as judged by the clean array's bands and by opening a bond to trap two carriers.", "r²SCAN": {"crystal's_gap": 1.85, "in_the_perfect_crystal": {"+1/0": 0.07, "0/−1": 0.4, "−1/−2": 0.81}, "window": [0.34, 1.14], "at_the_core": "none found", "binding_eV_with_the_Fermi_level_at_the_window's_ends": [1.27, 1.79]}, "HSE06": {"crystal's_gap": 2.23, "in_the_perfect_crystal": {"+1/0": 0.13, "0/−1": 0.55, "−1/−2": 1.0}, "window": [0.37, 1.59], "at_the_core": "none found", "binding_eV_with_the_Fermi_level_at_the_window's_ends": [1.02, 1.83]}}, "by_place": {"about": "r²SCAN's binding at each unlike place that it relaxed, with the charge 0 there and in the perfect crystal. It leaves out 5 where the defect didn't hold that charge or the other dislocation changed, which may be lower. ", "columns": ["x from the core's middle (Å)", "y", "the clean site's volume (% over the crystal's)", "nearest atoms", "binding (eV)"], "rows": [[9.5, 7.3, 0.0, "4 P at 2.39–2.41 Å", 0.31, "between the dislocations"], [0.0, 5.1, -8.8, "4 P at 2.33–2.34 Å", 0.13]]}, "structures_in_r²SCAN": {"about": "Of the main states. Atoms are given in Å from the guest, with z along the line, and at the core y normal to {001}. The crystal's nearest neighbours are 2.36 Å apart. A Löwdin charge depends on its basis, and suits only a comparison of the two places.", "clean_core": {"period_ang": 3.86, "in_7.71_ang_of_line": {"rings_of_3_4_5_or_7_atoms": {"5": 4, "7": 4}, "atoms_without_their_four_usual_neighbours": {"P bonded to 3 Ga and 1 P": 4}}, "shortest_and_longest_bonds_ang": {"Ga–P": [2.26, 2.55], "P–P": [2.24, 2.24]}, "least_and_greatest_bond_angle_deg": [94, 128]}, "at_the_core": {"ang_from_the_core's_middle": 3.4, "side": "away from the extra half-plane (stretched)", "clean_site's_Voronoi_volume_percent_over_the_crystal's": 18.0, "clean_site's_neighbours": {"P": 4}, "electron's_potential_energy_at_the_clean_site_over_the_far_atoms'_eV": -0.71, "nearest_atoms": "4 P at 2.48–2.51 Å", "ang_off_its_site": 0.13, "host_atoms_that_moved_over_0.3_bonds": 0, "Lowdin_charge_e": 0.64, "moment_added_to_the_cell_muB": 0.0, "charge_correction_eV": 0.26, "atoms": ["Au 0.00 0.00 0.00", "P -0.01 -1.57 1.91", "P -0.01 -1.57 -1.91", "P 2.21 1.17 0.00", "P -2.22 1.17 0.00", "Ga -0.01 -0.21 3.82", "Ga -0.01 -0.21 -3.82", "Ga 1.91 -3.01 1.94", "Ga 2.60 2.50 1.89", "Ga 1.91 -3.02 -1.95", "Ga 2.60 2.50 -1.89", "Ga -1.92 -3.01 1.94", "Ga -1.92 -3.01 -1.95", "Ga -2.61 2.49 1.89", "Ga -2.61 2.49 -1.89", "Ga 4.10 -0.24 0.00", "Ga -4.11 -0.24 0.00"]}, "in_the_perfect_crystal": {"nearest_atoms": "4 P at 2.40 Å", "ang_off_its_site": 0.01, "host_atoms_that_moved_over_0.3_bonds": 0, "Lowdin_charge_e": 0.7, "moment_added_to_the_cell_muB": 0.0, "charge_correction_eV": 0.27, "atoms": ["Au 0.00 0.00 0.00", "P 1.14 -0.80 1.95", "P -2.26 -0.80 0.00", "P 0.00 2.40 0.00", "P 1.14 -0.80 -1.95", "Ga 0.04 -0.03 3.83", "Ga 0.04 -0.03 -3.83", "Ga -3.34 -0.03 1.89", "Ga -1.08 3.16 1.89", "Ga -3.34 -0.03 -1.89", "Ga -1.08 3.16 -1.89", "Ga 2.18 3.16 0.00", "Ga -2.25 -3.11 0.00", "Ga 3.31 -0.03 1.95", "Ga 1.13 -3.11 1.95", "Ga 3.31 -0.03 -1.95", "Ga 1.13 -3.11 -1.95"]}}, "notes_on_the_results": {"doubts": ["So whatever happens over about 5 Å from a core may owe more to the cell than to a lone dislocation."]}, "run_times": ["r²SCAN relaxation of the host alone in the dipole's cell, with a search for lower electronic states, in our DFT code (560 atoms): 37 s on one H200.", "a search of a defect's sites and shapes, with the learned potential PET-MAD, 2 runs (560 to 576 atoms): 190 to 230 s each on 16 vCPUs (AMD EPYC).", "r²SCAN relaxation of the defect in the dipole's cell, with a search for lower electronic states, in our DFT code, 19 runs (560 atoms): 52 to 405 s each on one H100.", "relaxations with a learned potential, and not DFT, 9 runs (560 to 576 atoms): 3 to 8 s each on one shared H100.", "HSE06 single point of the defect in the dipole's cell, with a search for lower electronic states, in our DFT code, 2 runs (560 atoms): 99 to 100 s each on one H100.", "HSE06 single point of the host alone in the dipole's cell, with a search for lower electronic states, in our DFT code (560 atoms): 84 s on one H200.", "r²SCAN relaxation of carriers that the clean core traps, in the dipole's cell, with a search for lower electronic states, in our DFT code, 2 runs (560 atoms): 68 to 69 s each on one H200.", "dielectric-dependent r²SCAN hybrid single point of the defect in the dipole's cell, with a search for lower electronic states, in our DFT code (560 atoms): 121 s on one H100.", "dielectric-dependent r²SCAN hybrid single point of the host alone in the dipole's cell, with a search for lower electronic states, in our DFT code (560 atoms): 104 s on one H200.", "r²SCAN relaxation of the host alone in the perfect supercell, with a search for lower electronic states, in our DFT code (576 atoms): 35 s on one H200.", "r²SCAN relaxation of the defect in the perfect supercell, with a search for lower electronic states, in our DFT code, 8 runs (576 atoms): 53 to 349 s each on one H100.", "HSE06 single point of the defect in the perfect supercell, with a search for lower electronic states, in our DFT code, 5 runs (576 atoms): 109 to 2,693 s each on one H100.", "HSE06 single point of the host alone in the perfect supercell, with a search for lower electronic states, in our DFT code (576 atoms): 79 s on one H200.", "dielectric-dependent r²SCAN hybrid single point of the defect in the perfect supercell, with a search for lower electronic states, in our DFT code (576 atoms): 132 s on one H100.", "dielectric-dependent r²SCAN hybrid single point of the host alone in the perfect supercell, with a search for lower electronic states, in our DFT code (576 atoms): 112 s on one H200."]}